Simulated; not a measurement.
{"material": "amorphous SiO₂/largely crystalline HfO₂ with an oxide layer of B", "family": "dipole layers between amorphous silica and largely crystalline hafnia", "design": {"dopant": "B", "codopant": null, "share": 50}, "added_cations_1e14_per_cm2": {"B": 7.26}, "method": "Learned potentials made this structure. NEP89 quenched the two films, and PET-MAD relaxed them, and then, with every mass set to 25 u, melted the middle of the stack at 5000 K, held it at 3200 K for 4.5 ps, cooled it to 1400 K in 9 ps and then to 100 K, and relaxed it. r²SCAN at 500 eV (PAW, Γ point, dipole correction) then relaxed it for up to 12 steps, towards 0.12 eV/Å. Atoms tagged 0 stayed where the potentials put them, and those tagged 2 moved as one body. A threshold shift is the vacuum step of a blank, which is the same stack with a layer of HfO₂, less this stack's.", "check_against_measurements": "This method missed its check: for six elements, differences between mean shifts were 0.32 V off, where 0.25 was allowed and predicting no change gives 0.44. That supports a large change's direction, and not its size. The other quantities are unchecked. No measured shift was compared for B.", "limits": "There is no silicon channel, gate metal or fixed charge, and the layer was put at the interface by hand. The potentials have no explicit long-range electrostatics. PET-MAD's energies favour large dipoles more than r²SCAN's do, so it probably exaggerates differences between layers. The slab's free faces can set its gap.", "note": "This is one small glass. Its step scatters by about 0.8 V from glass to glass, so only the mean of many is a prediction. A state's shares are as the DFT code divides it among the atoms, and another division would give other shares.", "caution": "Some of these results are doubtful; see the notes after them.", "zero_of_the_shifts": "The blank only adds HfO₂ to HfO₂, which should shift nothing, yet its vacuum step lies 0.26 ± 0.05 V from that of the stack with no layer, for an unknown cause. So the zero of these shifts is unsure by about that much, and those from the blank were mostly more negative than the measured ones. This layer's mean shift is negative from the blank and positive from the stack with no layer, so the calculation doesn't show which way it moves a threshold.", "threshold_shift_of_all_cells_V": {"mean": -0.07, "standard_error": 0.08, "cells": 127, "mean_from_the_stack_with_no_layer": 0.189}, "r2SCAN": {"vacuum_step_hafnia_less_silica_eV": -2.035, "slab_gap_eV": 3.957, "highest_filled_state_shares": {"O": 0.96, "Si": 0.03, "Hf": 0.01, "B": 0.01}, "lowest_empty_state_shares": {"O": 0.42, "Si": 0.0, "Hf": 0.57, "B": 0.01}, "threshold_shift_V": 0.864, "largest_force_left_eV_per_angstrom": 0.243, "dopants": {"B": {"effective_coordination_number": 2.9, "oxygen_bond_angstrom": 1.367, "share_of_its_oxygens_on_Si": 0.26, "share_of_its_oxygens_on_Hf": 0.78}}, "Si_O_Si_bridges": 41, "oxygens_on_one_Si": 14, "O_O_bonds": 0}, "structure_from_the_learned_potentials": {"cell_angstrom": [10.5, 10.5, 29.0], "elements": "O O O O O Si Si O O O O O O O Si O O Si O O O Si Si Si Si O O Si O O O Si O Si O O O O O O O Si O O O Si O Si O O Si Si O O Si O Si O O Si Si O O O Si O Si O O Si O Si Hf Hf Hf Hf Hf O O O O Hf O O Hf O Hf Hf Hf O O O O Hf O Hf O O O O O O O O O O O O O O O Hf Hf O Hf O Hf O O O Hf O Hf O O O O Hf O Hf O Hf Hf Hf O O O O O O O O O Hf O B O O B O B O O O O B O O B B O B B O", "tags": "11101111001111100001111010001011000001101101100001000001001011000110000121212121212221212211122211122221221121121221221211112211111121221221221111111111111111111111", "positions_angstrom": [[6.352, 9.538, 14.194], [2.768, 8.038, 10.922], [2.375, 4.631, 10.176], [6.349, 4.383, 5.966], [6.952, 8.929, 9.554], [3.77, 7.427, 12.064], [2.778, 3.253, 10.932], [4.966, 6.516, 11.457], [3.03, 7.819, 6.319], [0.044, 4.913, 8.697], [6.539, 2.647, 10.125], [7.948, 4.036, 14.722], [8.09, 9.964, 11.885], [7.103, 4.866, 11.427], [9.727, 8.22, 16.14], [4.617, 9.996, 6.487], [5.6, 1.878, 5.973], [1.66, 4.864, 8.753], [2.139, 3.711, 7.721], [2.979, 6.454, 13.076], [7.478, 7.415, 11.606], [7.118, 2.759, 14.105], [2.523, 9.024, 9.635], [7.954, 4.515, 6.231], [6.489, 6.279, 10.992], [3.749, 8.804, 8.668], [10.024, 2.492, 7.652], [2.183, 3.877, 6.1], [4.001, 2.46, 10.229], [4.959, 3.397, 8.046], [10.464, 0.335, 10.098], [1.117, 0.79, 13.883], [3.728, 3.622, 5.67], [8.817, 10.15, 6.367], [9.662, 0.844, 5.635], [1.021, 2.878, 5.505], [1.15, 9.013, 8.666], [5.557, 2.968, 14.553], [6.46, 6.356, 9.378], [2.187, 6.271, 8.158], [1.442, 2.349, 10.817], [1.308, 0.751, 10.881], [5.723, 0.973, 8.446], [9.426, 8.488, 10.113], [1.417, 0.232, 12.396], [6.803, 7.678, 8.518], [1.872, 5.429, 5.692], [10.202, 9.527, 9.149], [5.679, 7.827, 7.349], [10.044, 0.757, 14.074], [5.149, 3.364, 6.418], [10.038, 2.383, 6.025], [9.385, 9.998, 7.868], [8.171, 4.303, 7.846], [5.798, 0.552, 6.863], [2.571, 0.047, 10.156], [9.48, 3.697, 8.594], [8.848, 3.365, 5.485], [7.561, 2.634, 12.517], [4.233, 8.568, 7.154], [7.982, 8.764, 10.843], [8.981, 3.352, 10.139], [7.244, 10.468, 6.484], [8.555, 5.945, 5.714], [9.135, 7.288, 6.434], [3.076, 3.57, 12.487], [5.272, 2.337, 9.225], [8.223, 7.359, 7.792], [0.26, 7.228, 6.611], [1.817, 6.752, 6.647], [8.934, 8.699, 5.632], [7.606, 3.376, 11.055], [0.962, 1.353, 23.079], [5.756, 4.667, 19.604], [3.556, 3.103, 21.994], [2.025, 6.999, 18.36], [8.804, 6.603, 21.971], [4.048, 3.23, 19.829], [2.44, 4.852, 21.699], [7.568, 1.404, 14.816], [7.685, 4.854, 21.686], [10.286, 1.223, 19.347], [4.927, 3.107, 23.468], [7.369, 10.097, 23.504], [6.221, 1.351, 23.09], [7.122, 6.259, 16.778], [3.557, 6.605, 21.991], [0.866, 4.435, 16.705], [8.802, 10.103, 21.97], [2.113, 3.1, 23.515], [2.491, 3.035, 17.112], [9.203, 2.813, 19.791], [10.02, 6.64, 16.24], [6.221, 4.853, 23.088], [10.171, 3.102, 23.446], [0.966, 4.85, 23.081], [9.206, 7.097, 19.851], [6.27, 10.133, 19.538], [10.375, 4.178, 14.976], [4.966, 1.359, 21.509], [4.967, 8.353, 21.507], [7.37, 6.603, 23.502], [2.112, 6.603, 23.508], [3.308, 6.821, 19.798], [7.686, 8.352, 21.683], [10.213, 1.356, 21.489], [0.539, 9.141, 16.48], [9.138, 10.072, 19.8], [10.214, 8.357, 21.491], [0.469, 5.584, 18.36], [8.757, 8.339, 17.506], [6.223, 8.35, 23.086], [8.837, 6.212, 17.945], [7.369, 3.104, 23.504], [0.965, 8.354, 23.079], [2.415, 5.772, 16.741], [3.554, 10.106, 21.99], [4.925, 10.106, 23.462], [3.799, 8.083, 17.535], [2.111, 10.104, 23.512], [4.451, 3.301, 16.152], [0.748, 8.256, 19.271], [4.738, 1.384, 19.316], [3.765, 10.089, 19.854], [10.172, 6.604, 23.445], [4.926, 6.604, 23.467], [6.471, 2.617, 19.404], [4.938, 8.424, 19.36], [8.629, 1.099, 17.825], [7.727, 9.9, 18.277], [9.014, 4.276, 16.842], [3.313, 6.426, 14.995], [8.803, 3.104, 21.971], [7.994, 3.032, 18.236], [2.438, 1.355, 21.696], [10.214, 4.851, 21.493], [1.917, 10.331, 14.942], [2.441, 8.357, 21.698], [4.964, 4.858, 21.508], [2.093, 7.968, 15.198], [10.17, 10.109, 23.444], [7.685, 1.352, 21.693], [1.833, 1.298, 18.833], [8.244, 10.303, 13.843], [2.936, 4.193, 14.781], [4.868, 8.443, 16.693], [0.337, 2.615, 17.702], [7.778, 4.868, 19.056], [1.67, 2.245, 17.883], [5.932, 8.938, 17.375], [1.552, 9.148, 15.51], [4.815, 1.735, 17.34], [5.875, 6.64, 19.41], [5.854, 4.285, 17.426], [1.848, 2.239, 14.075], [6.087, 5.467, 16.605], [4.508, 8.575, 12.987], [8.966, 8.764, 14.867], [2.587, 3.335, 13.737], [10.237, 7.973, 20.088], [5.039, 5.51, 15.716], [9.105, 4.167, 15.404], [5.268, 8.825, 14.107], [4.729, 8.178, 15.328]]}, "structure_after_r2SCAN": {"cell_angstrom": [10.5, 10.5, 29.0], "elements": "O O O O O Si Si O O O O O O O Si O O Si O O O Si Si Si Si O O Si O O O Si O Si O O O O O O O Si O O O Si O Si O O Si Si O O Si O Si O O Si Si O O O Si O Si O O Si O Si Hf Hf Hf Hf Hf O O O O Hf O O Hf O Hf Hf Hf O O O O Hf O Hf O O O O O O O O O O O O O O O Hf Hf O Hf O Hf O O O Hf O Hf O O O O Hf O Hf O Hf Hf Hf O O O O O O O O O Hf O B O O B O B O O O O B O O B B O B B O", "tags": "11101111001111100001111010001011000001101101100001000001001011000110000121212121212221212211122211122221221121121221221211112211111121221221221111111111111111111111", "positions_angstrom": [[6.312, 9.569, 14.029], [2.735, 7.951, 10.83], [2.383, 4.628, 10.166], [6.349, 4.383, 5.966], [6.925, 8.94, 9.529], [3.759, 7.342, 11.925], [2.77, 3.236, 10.892], [4.968, 6.406, 11.398], [3.03, 7.819, 6.319], [0.044, 4.913, 8.697], [6.528, 2.709, 10.089], [7.661, 4.136, 14.624], [8.034, 10.047, 11.781], [7.188, 4.882, 11.439], [9.604, 8.334, 15.998], [4.617, 9.996, 6.487], [5.6, 1.878, 5.973], [1.66, 4.864, 8.753], [2.139, 3.711, 7.721], [2.906, 6.404, 12.908], [7.436, 7.461, 11.601], [6.886, 2.823, 14.029], [2.51, 9.01, 9.616], [7.954, 4.515, 6.231], [6.519, 6.267, 10.981], [3.749, 8.804, 8.668], [10.024, 2.492, 7.652], [2.183, 3.877, 6.1], [3.999, 2.432, 10.224], [4.959, 3.397, 8.046], [10.462, 0.324, 10.104], [0.884, 1.0, 13.824], [3.728, 3.622, 5.67], [8.817, 10.15, 6.367], [9.662, 0.844, 5.635], [1.021, 2.878, 5.505], [1.15, 9.013, 8.666], [5.314, 3.072, 14.408], [6.497, 6.347, 9.372], [2.187, 6.271, 8.158], [1.438, 2.334, 10.766], [1.294, 0.739, 10.898], [5.723, 0.973, 8.446], [9.408, 8.492, 10.11], [1.346, 0.298, 12.447], [6.803, 7.678, 8.518], [1.872, 5.429, 5.692], [10.202, 9.527, 9.149], [5.679, 7.827, 7.349], [9.812, 1.14, 13.799], [5.149, 3.364, 6.418], [10.038, 2.383, 6.025], [9.385, 9.998, 7.868], [8.171, 4.303, 7.846], [5.798, 0.552, 6.863], [2.564, -0.003, 10.232], [9.48, 3.697, 8.594], [8.848, 3.365, 5.485], [7.441, 2.59, 12.484], [4.233, 8.568, 7.154], [7.956, 8.79, 10.81], [8.992, 3.322, 10.139], [7.244, 10.468, 6.484], [8.555, 5.945, 5.714], [9.135, 7.288, 6.434], [3.035, 3.569, 12.445], [5.265, 2.336, 9.213], [8.223, 7.359, 7.792], [0.26, 7.228, 6.611], [1.817, 6.752, 6.647], [8.934, 8.699, 5.632], [7.61, 3.375, 11.034], [0.673, 1.575, 22.892], [5.488, 4.845, 19.447], [3.267, 3.326, 21.808], [1.69, 7.372, 18.083], [8.516, 6.825, 21.784], [3.794, 3.456, 19.644], [2.151, 5.074, 21.512], [7.316, 1.494, 14.813], [7.396, 5.076, 21.5], [10.025, 1.481, 19.161], [4.638, 3.33, 23.281], [7.08, 10.32, 23.318], [5.932, 1.574, 22.904], [6.844, 6.442, 16.608], [3.268, 6.827, 21.805], [0.582, 4.713, 16.508], [8.514, 10.325, 21.783], [1.824, 3.323, 23.329], [2.268, 3.416, 17.063], [8.912, 3.029, 19.604], [9.646, 6.737, 15.971], [5.933, 5.075, 22.901], [9.882, 3.325, 23.259], [0.677, 5.073, 22.894], [8.896, 7.336, 19.668], [6.002, 10.361, 19.318], [10.098, 4.325, 14.795], [4.677, 1.582, 21.322], [4.678, 8.576, 21.321], [7.081, 6.825, 23.315], [1.823, 6.826, 23.321], [2.989, 7.155, 19.552], [7.397, 8.575, 21.497], [9.924, 1.579, 21.303], [0.625, 8.847, 16.473], [8.864, 10.308, 19.623], [9.925, 8.579, 21.304], [0.187, 5.906, 18.148], [8.595, 8.553, 17.307], [5.934, 8.573, 22.899], [8.55, 6.402, 17.778], [7.081, 3.326, 23.317], [0.676, 8.576, 22.892], [2.02, 6.154, 16.425], [3.266, 10.328, 21.804], [4.637, 10.328, 23.276], [3.574, 8.325, 17.275], [1.822, 10.326, 23.325], [4.201, 3.462, 15.993], [0.442, 8.527, 19.128], [4.457, 1.581, 19.134], [3.49, 10.286, 19.665], [9.883, 6.826, 23.259], [4.637, 6.827, 23.281], [6.2, 2.797, 19.249], [4.65, 8.618, 19.157], [8.385, 1.317, 17.644], [7.499, 10.112, 18.097], [8.765, 4.472, 16.688], [3.127, 6.648, 14.806], [8.514, 3.326, 21.784], [7.682, 3.234, 18.037], [2.149, 1.578, 21.509], [9.925, 5.074, 21.306], [1.416, 10.591, 15.075], [2.152, 8.579, 21.511], [4.675, 5.08, 21.321], [2.03, 8.311, 14.678], [9.881, 10.331, 23.258], [7.396, 1.575, 21.506], [1.607, 1.607, 18.706], [8.123, 10.523, 13.701], [2.717, 4.373, 14.668], [4.703, 8.609, 16.498], [0.102, 2.887, 17.546], [7.51, 5.064, 18.891], [1.44, 2.577, 17.778], [5.752, 9.09, 17.199], [1.411, 9.265, 15.344], [4.532, 1.886, 17.164], [5.564, 6.815, 19.216], [5.703, 4.371, 17.226], [1.687, 2.397, 14.053], [5.851, 5.6, 16.462], [4.514, 8.505, 12.814], [9.106, 9.131, 14.739], [2.44, 3.463, 13.656], [9.929, 8.21, 19.915], [4.739, 5.643, 15.662], [8.842, 4.323, 15.252], [5.234, 8.839, 13.932], [4.633, 8.277, 15.15]]}, "notes_on_the_results": {"known_limit": "The melt's height was fixed by an assumed volume for each oxide, mostly near its crystal's, so the added thickness largely repeats that input, and says little about which volumes suit a glass. Also, the blank's own HfO₂ opens about two Si–O–Si bridges a cell, and leaves about four more oxygens on one Si, so a gain in bridges against the blank needn't mean that a layer makes any. "}, "run_times": ["melt and quench of 2 cells with the learned potential PET-MAD, 64 runs (164 atoms): 2,351 to 4,803 s each on 4 vCPUs (AMD EPYC, Intel Xeon).", "r²SCAN relaxation, 128 runs (164 atoms): 96 to 655 s each on 16 vCPUs (AMD EPYC, Intel Xeon).", "HSE06 single point, 4 runs (164 atoms): 414 to 902 s each on 16 vCPUs (AMD EPYC, Intel Xeon)."]}